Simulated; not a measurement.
{"material": "I4/mcm Ir₃Si(101) on P6₃/mmc Ti₂AlC(0001)", "family": "joints between two conductors", "design": {"substrate": "Ti2AlC", "film": "Ir3Si", "fit": 1}, "method": "One abrupt interface between two stoichiometric slabs in vacuum, at 0 K, with the film strained to the substrate. Indices are on the axes of each space group's standard setting. Each crystal was relaxed beforehand in r²SCAN+rVV10 in VASP. The learned potential PET-MAD ranked its faces and endings, and with D3 chose the arrangement, and but for magnetic metals and some other magnets set the film's thinning and inner displacements and each slab's far face, which DFT holds as they are. r²SCAN+rVV10 in our DFT code (PAW, 480 eV, dipole correction) relaxed up to 6 Å on each side of the interface, and the same atoms of each slab alone, for up to three pairs of endings. The values are those of the pair with the highest work of separation less the cost of its two cuts, which is the potential's less what the bare slabs gain in DFT.", "check_against_measurements": {"summary": "The works were compared with published values for 30 pairs. The 6 pairs of solid elements, whose values rest on estimated surface energies, were 0.27 J/m² off (root mean square), but the 24 of a metal on a carbide, nitride or boride, mostly measured as liquid drops and then raised by 28% (the median by which the solid metals' calculated surface energies exceed their liquids' measured surface tensions), were 1.3 J/m² too high on average, and their differences hardly beat predicting none (1.15 against 1.26 J/m²). The work functions of 41 faces, nearly all of elements, were 0.31 eV off, and 0.11 eV too low on average. Works between other compounds, and the distance, are unchecked. About a fifth of the library was added after this comparison: most of its magnets, ordered alloys and semimetals, every crystal of over 24 atoms, and those with Pr, Nd or a noble gas.", "properties": {"work of separation": {"bar": "missed, with an error in a change of 1.18 J/m², against a bar of 0.45 and 1.44 for predicting no change", "least_change_taken_as_resolved": "1.45 J/m²"}, "contact potential": {"bar": "missed, with an error in a change of 0.41 eV, against a bar of 0.30 and 0.82 for predicting no change", "least_change_taken_as_resolved": "0.45 eV"}}}, "warnings": ["Nothing tests how far the two crystals would react in time, or whether this interface could be grown. Other faces, endings or oxygen contents can give very different values."], "substrate": {"formula": "Ti2AlC", "space_group": "P6_3/mmc", "lattice_lengths_A": [3.052, 3.052, 13.682], "face": "(0001)", "cells_in_the_ending": 1, "outer_planes_before_relaxing": "Ti, C at 1.1 Å, Ti at 2.3 Å", "on_the_relaxed_bare_face": "each element's outermost atom lies at a depth of 0.0 Å for Ti, 1.1 Å for C and 4.6 Å for Al", "bare_work_function_eV": 4.82}, "film": {"formula": "Ir3Si", "space_group": "I4/mcm", "lattice_lengths_A": [5.228, 5.228, 7.962], "face": "(101)", "cells_in_the_ending": 1, "outer_planes_before_relaxing": "Ir₂Si, Ir at 0.6 Å, Ir₂Si at 2.4 Å, Ir at 2.8 Å", "on_the_relaxed_bare_face": "each element's outermost atom lies at a depth of 0.0 Å for Ir and 0.0 Å for Si", "note": "The lattice lengths are the unstrained crystal's, and the bare levels the strained film's.", "bare_work_function_eV": 5.18}, "fit": "1 cell of Ir₃Si(101) on 3 of Ti₂AlC(0001), with [1-1-1] along [1-100], in 24.2 Å² and 48 atoms; the film is strained by +1.1% and −3.9% in the plane and +1.9% along its normal", "values": {"work_of_separation_J_per_m2": 6.28, "shortest_distance_across_A": 2.43, "contact_potential_eV": 0.36}, "standard_errors": {}, "definitions": {"work_of_separation_J_per_m2": "The energy to part the interface into two relaxed slabs, with the film still strained.", "shortest_distance_across_A": "The shortest distance between an atom of the substrate and one of the film.", "contact_potential_eV": "The film's work function less the substrate's, on the bare faces that join."}, "search": ["the learned potential PET-MAD, with D3's dispersion, relaxed 32 placings of 2 pairs of endings, and has a work of separation of 6.63 J/m² for this one", "Ti₂AlC ends, before relaxing and in one cell of its face, in Ti, C at 1.1 Å, Ti at 2.3 Å", "Ir₃Si ends, before relaxing and in one cell of its face, in Ir₂Si, Ir at 0.6 Å, Ir₂Si at 2.4 Å, Ir at 2.8 Å"], "other_endings": [], "bonding": "shortest distance across 2.43 Å (Ir–Ti, the film's atom first); contacts within 1.17 times their covalent radii and 0.7 Å of both atoms' shortest: Ir–Ti 28.9 per nm² at 2.43–3.02 Å, Si–Ti 12.4 per nm² at 2.86–2.89 Å", "structure": {"cell_A": [[0.0, 5.286, 0.0], [-4.578, -2.643, 0.0], [0.0, 0.0, 38.4]], "symbols": "Al Ti C Ti Al Ti C Ti Al Ti C Ti Al Ti C Ti Al Ti C Ti Al Ti C Ti Ir Ir Si Ir Ir Ir Si Ir Ir Ir Si Ir Ir Ir Si Ir Ir Ir Si Ir Ir Ir Si Ir", "substrate_atoms": 24, "positions_from_the_learned_potential_A": [[-3.05, 1.76, 6.8], [-1.52, 0.88, 9.03], [-3.05, -0.0, 10.2], [-3.05, 1.76, 11.34], [-1.53, 0.88, 13.59], [-3.05, 1.77, 15.85], [-3.04, -0.02, 16.96], [-1.52, 0.86, 18.15], [-4.57, -0.88, 6.8], [-3.05, 3.52, 9.03], [-4.58, 2.64, 10.2], [-4.58, -0.88, 11.34], [-3.05, -1.76, 13.59], [-0.0, 1.75, 15.84], [-4.57, 2.64, 16.99], [-3.05, -1.73, 18.2], [-1.52, 4.4, 6.8], [-4.58, 0.88, 9.03], [-1.52, 2.64, 10.2], [-1.52, 4.4, 11.34], [0.0, 3.52, 13.59], [-1.52, 4.4, 15.83], [-1.54, 2.64, 16.99], [-0.0, 3.5, 18.14], [-3.64, -0.55, 31.6], [-4.12, 2.14, 31.43], [-1.6, 3.59, 31.55], [-1.6, 1.22, 31.27], [-0.38, 3.02, 29.5], [-2.43, -0.57, 29.23], [-0.3, 0.66, 29.33], [-2.86, 2.08, 29.02], [-0.47, 4.55, 27.32], [-0.92, 1.89, 27.06], [-3.07, 0.65, 27.07], [-2.98, -1.7, 26.8], [-1.77, 0.1, 25.11], [-3.82, 1.81, 24.85], [-1.69, 3.02, 24.83], [-4.28, -0.84, 24.61], [-1.83, 1.56, 22.86], [-2.34, -1.09, 22.68], [-4.42, -2.27, 22.59], [-4.36, 0.69, 22.4], [-3.06, 2.43, 20.57], [-0.48, 1.59, 20.34], [-3.06, 0.11, 20.43], [-1.1, 4.26, 20.21]], "relaxed_positions_A": [[-3.05, 1.76, 6.8], [-1.52, 0.88, 9.03], [-3.05, -0.0, 10.2], [-3.05, 1.76, 11.34], [-1.53, 0.88, 13.59], [-3.05, 1.77, 15.86], [-3.05, -0.01, 16.98], [-1.52, 0.87, 18.18], [-4.57, -0.88, 6.8], [-3.05, 3.52, 9.03], [-4.58, 2.64, 10.2], [-4.58, -0.88, 11.34], [-3.05, -1.76, 13.59], [-0.0, 1.76, 15.85], [-4.57, 2.65, 16.99], [-3.04, -1.72, 18.22], [-1.52, 4.4, 6.8], [-4.58, 0.88, 9.03], [-1.52, 2.64, 10.2], [-1.52, 4.4, 11.34], [0.0, 3.52, 13.59], [-1.52, 4.4, 15.84], [-1.54, 2.64, 16.99], [-0.02, 3.5, 18.15], [-3.64, -0.59, 31.62], [-4.12, 2.11, 31.45], [-1.6, 3.56, 31.58], [-1.6, 1.19, 31.3], [-0.37, 2.99, 29.53], [-2.43, -0.6, 29.26], [-0.3, 0.63, 29.35], [-2.86, 2.04, 29.05], [-0.47, 4.52, 27.35], [-0.92, 1.86, 27.09], [-3.06, 0.61, 27.09], [-2.98, -1.74, 26.82], [-1.76, 0.07, 25.14], [-3.84, 1.77, 24.88], [-1.71, 3.0, 24.84], [-4.29, -0.86, 24.61], [-1.84, 1.58, 22.89], [-2.32, -1.06, 22.67], [-4.41, -2.25, 22.59], [-4.36, 0.72, 22.42], [-3.05, 2.42, 20.57], [-0.49, 1.58, 20.36], [-3.06, 0.1, 20.47], [-1.08, 4.26, 20.2]], "largest_force_eV_per_A": 0.014}, "run_times": ["structure search with the learned potential PET-MAD and D3 (48 atoms): 107 s on 16 vCPUs (AMD EPYC).", "r²SCAN+rVV10 relaxation of a slab in our DFT code, 3 runs (24 to 48 atoms): 39 to 64 s each on 16 vCPUs (AMD EPYC, Intel Xeon).", "r²SCAN+rVV10 single point of a slab in our DFT code, 3 runs (24 to 48 atoms): 33 to 86 s each on 16 vCPUs (AMD EPYC, Intel Xeon)."]}